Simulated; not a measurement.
{"formula": "KCu2PdBr8", "space_group": "P-1", "property": "Bader charges", "method": {"name": "r²SCAN+U+rVV10 (U = 3 eV on Cu), with Bader's analysis of the density", "program": "our DFT code", "known_error": "In our tests on over 100 crystals, our DFT code's and VASP's mean charges of an element differed by 0.01 e in the median, and by about 0.3 e at most, in perchlorates, where our DFT code's match a calculation with all the electrons."}, "notes": ["Sites are numbered by element in the order of the structure's list, and are given only where an element's atoms differ by 0.05 e or more.", "A Bader charge is not an oxidation state: in a salt it's usually smaller, and in an alloy it also counts how the atoms share the space.", "Our own script averages the atoms' charges, and gives any maximum of the density on a bond between two like atoms of a non-metal or metalloid to those atoms.", "Electrons between the atoms, as in an electride, count as an atom's unless the density has a maximum there.", "The remaining notes are on the crystal's structure and ground state.", "r²SCAN+U+rVV10 can choose the wrong magnetic order, or give one to a crystal that really has none."], "caution": "The crystal's structure or ground state is in some doubt; see the notes after the results.", "structure": {"cell": {"a": 5.777, "b": 6.106, "c": 10.353, "alpha": 73.76, "beta": 86.69, "gamma": 86.76}, "sites": [["K", "1a", 0, 0, 0], ["Cu", "2i", 0.4992, 0.4313, 0.6787], ["Pd", "1b", 0, 0, 0.5], ["Br", "2i", 0.2009, 0.7285, 0.6972], ["Br", "2i", 0.2338, 0.9072, 0.3067], ["Br", "2i", 0.2685, 0.3144, 0.5026], ["Br", "2i", 0.4669, 0.2975, 0.9138]], "relaxed_in": "r²SCAN+U+rVV10 (U = 3 eV on Cu)", "starting_structure": "a calculated one from the Alexandria database"}, "values": {"mean_charges_e": {"K": 0.88, "Cu": 0.71, "Pd": 0.63, "Br": -0.37}, "charges_of_unlike_sites_e": {"Br1": -0.31, "Br2": -0.32, "Br3": -0.35, "Br4": -0.48}, "mean_basin_volumes_Å3": {"K": 23.7, "Cu": 13.6, "Pd": 15.3, "Br": 33.8}}, "ground_state": {"method": "r²SCAN+U+rVV10", "program": "our DFT code", "energy_above_hull_meV_per_atom": 100, "magnetic_order": "antiferromagnetic"}, "notes_on_the_results": {"notes": ["The basins leave out 4% of the cell, where the density is under 0.001 electrons per bohr³.", "The remaining notes are on the crystal's structure and ground state.", "The crystal comes out as a metal with its U, which suits insulators: a U favours moments, and an order of charges or orbitals that would open a gap can be missed."]}, "run_times": {"this_property": ["Our DFT code, r²SCAN+U+rVV10 single point with Bader charges (24 atoms, 135 k-points, spin-polarised): 3.5 min on 16 vCPUs (Intel Xeon)."]}}